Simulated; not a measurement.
{"formula": "Ti2MnCo9", "space_group": "R3m", "property": "orbital make-up of the electronic states", "method": {"name": "r²SCAN, with Löwdin's projections of the states", "program": "our DFT code", "known_error": "In our tests on 61 crystals, our DFT code and VASP agreed within 0.05 eV on a centre and 1 point on a share nine times in ten, but another choice of orbitals often changes a share by 10 to 60% of itself, and typically moves a centre by 0.1 eV, or by 0.3 for an early metal's d and 0.7 for a metal's p."}, "notes": ["Our DFT code projects the states on free atoms' orbitals, made orthogonal by Löwdin's method, and our own script averages over energy, so counts and shares are approximate.", "A shell's centre is the mean energy of the middle 80% of its filled states, over all its element's atoms, and its marks are the means around their 10% and 90% points. Its count includes its share of the bonds, so a formally empty shell has one too.", "Energies are from the Fermi level, and states are counted down to −12 eV, or −17 for Ti 3d. A shell may have gaps between its marks, so its centre is a mean and needn't be a level. Weight in a distant band can pull a mark far out, and the centre too.", "Densities of states are of both spins, and are converged to about 5%, except beside narrow peaks and in dips. Those at the Fermi level are averaged over about 0.1 eV, so beside a steep edge they take in its tail.", "The rest of the states lies in shells that aren't named, such as most elements' outer s, or in no orbital, as between the atoms. Most metals' empty p shells aren't projected on, so their neighbours' counts and shares take in part of that weight.", "The remaining notes are on the crystal's structure and ground state.", "r²SCAN puts the magnetic metals Cr, Fe and Co too low in energy beside many of their compounds, so one that has been made can seem unstable, most of all where that element is among its competing phases.", "r²SCAN can give a metal moments that are too large, or that the real one lacks, and can choose the wrong order."], "values": {"filled_shells": {"Ti 3d": {"electrons_per_atom": 3.0, "centre_eV": -2.54, "lower_mark_eV": -4.6, "upper_mark_eV": -0.5}, "Mn 3d": {"electrons_per_atom": 5.7, "centre_eV": -2.27, "lower_mark_eV": -4.5, "upper_mark_eV": -0.6}, "Co 3d": {"electrons_per_atom": 7.8, "centre_eV": -2.42, "lower_mark_eV": -4.3, "upper_mark_eV": -0.7}}, "states_at_the_fermi_level_per_eV_per_atom": 0.64, "mean_states_per_eV_per_atom_in_ranges_from_the_fermi_level": {"−1.5 to 0 eV": 1.36, "−0.3 to 0 eV": 0.92, "0 to 0.3 eV": 0.74, "0 to 1.5 eV": 0.85}, "shares_at_the_fermi_level_percent": {"Co 3d": 63, "Ti 3d": 13, "Mn 3d": 7, "the rest": 18}, "states_at_the_fermi_level_per_eV_per_atom_of_its_element": {"Ti 3d": 0.49, "Mn 3d": 0.51, "Co 3d": 0.53}}, "structure": {"cell": {"a": 5.061, "c": 18.969}, "sites": [["Ti", "3a", 0, 0, 0], ["Ti", "3a", 0, 0, 0.2322], ["Mn", "3a", 0, 0, 0.4374], ["Co", "9b", 0.1632, 0.8368, 0.5549], ["Co", "9b", 0.1646, 0.8354, 0.7828], ["Co", "9b", 0.174, 0.826, 0.3339]], "relaxed_in": "r²SCAN", "starting_structure": "a calculated one, made by putting other elements into a structure from the Materials Project or the Crystallography Open Database and relaxing it with the learned potential PET-OMat"}, "ground_state": {"method": "r²SCAN", "program": "our DFT code", "energy_above_hull_meV_per_atom": 152, "magnetic_order": "ferrimagnetic"}, "notes_on_the_results": {"notes": ["Within 1.5 eV of the Fermi level the density of states, per eV and atom and averaged over about 0.1 eV, is highest (1.89) at −1.15 eV. Within 1.5 eV of the Fermi level it is lowest (0.64) at the Fermi level."]}, "run_times": {"this_property": ["Our DFT code, r²SCAN single point with density of states (12 atoms, 8×8×8 k-mesh, 15×15×15 k-mesh for the density of states, spin-polarised): 5.0 min on 16 vCPUs (Intel Xeon)."]}}